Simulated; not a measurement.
{"formula": "TiC", "space_group": "Fm-3m", "property": "relaxed structure and ground state", "method": {"name": "revPBE", "program": "dft", "in_general": "The crystal is relaxed with density functional theory in a plane-wave PAW code, using revPBE, a GGA functional, with spin. DFT starts from a learned potential's guess (PET-MAD or PET-OMat) where that lies near the starting structure, and from the starting structure too where the guess goes far. A few collinear magnetic orders are tried wherever a moment survives, and the relaxation keeps the starting symmetry unless such an order lowers it. All this is at 0 K, for perfectly ordered crystals, without zero-point energy, spin–orbit coupling, a Hubbard U or long-range dispersion forces."}, "values": {"volume_Å3_per_atom": 10.31, "density_g_per_cm3": 4.82, "formation_energy_eV_per_atom": -0.792, "band_gap_eV": 0.0, "magnetic_order": "none"}, "structure": {"cell": {"a": 4.352}, "sites": [["Ti", "4a", 0, 0, 0], ["C", "4b", 0.5, 0.5, 0.5]], "relaxed_in": "revPBE", "starting_structure": "a measured one from the Crystallography Open Database", "before_relaxation": {"space_group": "Fm-3m", "cell": {"a": 4.328}, "sites": [["Ti", "4a", 0, 0, 0], ["C", "4b", 0.5, 0.5, 0.5]]}}, "measured": ["Measured at an unlisted temperature: a = 4.328 Å (Acta Chemica Scandinavica A 32, 89, 1978; COD 9012564). The relaxed volume is 1.7% larger."], "notes_on_the_results": {"notes": ["Relaxed TiC: space group Fm-3m, 2 atoms in the primitive cell, 10.31 Å³ per atom, 4.82 g/cm³", "Neighbours: Ti has 6 C at 2.18 Å and 12 Ti at 3.08 Å [TiC₆ octahedron]. C has 6 Ti at 2.18 Å.", "Formation energy: −0.792 eV per atom, from hcp Ti (space group P6_3/mmc) and graphite (space group P6_3/mmc).", "Magnetism: no moments. No lower state came from starting with parallel spins.", "Band gap (revPBE): none, so it is a metal. Its electrons could fill whole bands, but these overlap the next by at least 1.10 eV. The density of states at the Fermi level, averaged over about 0.1 eV, is 0.14 per eV per atom."]}, "run_times": {"this_calculation": ["revPBE single point, 4 runs (2 atoms): from 1 s (432 k-points, spin-polarised) to 2 s (14×14×14 k-mesh, spin-polarised, light settings) on 4 vCPUs (AMD EPYC), summing to 5 s.", "revPBE relaxation, 2 runs (2 atoms): 3 s (16×16×16 k-mesh, 4 steps) and 3 s (22×22×22 k-mesh, 3 steps) on 4 vCPUs (AMD EPYC).", "revPBE single point with band energies (2 atoms, 13×13×13 k-mesh, bands at 298 k-points): 1 s on 4 vCPUs (AMD EPYC).", "Together these used 48 vCPU-seconds."]}}